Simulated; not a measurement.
{"formula": "Hf2InC", "space_group": "P6_3/mmc", "property": "sound speeds, the Debye temperature, and rough estimates of the thermal conductivity", "method": {"name": "Christoffel's equation for sound, starting from the crystal as relaxed in SCAN", "program": "VASP 6.6.1", "run_in": "SCAN", "by_quantity": ["Debye temperature, longitudinal speed of sound, transverse speed of sound: SCAN, from the elastic constants"], "in_general": "The elastic constants, from strained cells in the ground state's own method, give the speeds and the Debye temperature. Cahill's model gives the conductivity of a glass, and Slack's formula a rough one for the crystal, with no scattering calculated and the anharmonicity guessed from Poisson's ratio. In our test on 51 measured crystals, with r²SCAN's elastic constants, Slack's was typically off by a factor of 2.6, either way. The ground state's own program gives the stresses. Our own scripts fit the elastic constants to them, and apply the published formulas."}, "structure": {"cell": {"a": 3.298, "c": 14.693}, "sites": [["Hf", "4f", "1/3", "2/3", 0.5825], ["In", "2c", "1/3", "2/3", 0.25], ["C", "2a", 0, 0, 0]], "relaxed_in": "SCAN", "starting_structure": "a calculated one from the Materials Project"}, "values": {"longitudinal_sound_speed_of_a_polycrystal_in_km/s": 4.88, "shear_sound_speed_of_a_polycrystal_in_km/s": 2.94, "Debye_mean_of_the_sound_speeds_in_km/s": 3.25, "highest_sound_speed_in_any_direction_in_km/s": 5.05, "lowest_sound_speed_in_any_direction_in_km/s": 2.78, "acoustic_impedance_of_a_polycrystal_in_MRayl": 56.6, "Debye_temperature_from_the_elastic_constants_in_K": 374, "least_lattice_thermal_conductivity_at_300_K_by_Cahill's_model_in_W/(m_K)": 0.82, "lattice_thermal_conductivity_at_300_K_by_Slack's_formula_in_W/(m_K)": null}, "notes_on_the_results": {"notes": ["Sound, from the elastic constants by VASP's SCAN: in a polycrystal 4.88 km/s lengthwise and 2.94 in shear, from a bulk modulus of 143 GPa, a shear modulus of 100 GPa and a density of 11.61 g/cm³. Its acoustic impedance is 56.6 MRayl.", "The three waves' speeds in km/s are 5.05, 3.11 and 2.78 along a; 4.76, 2.78 and 2.78 along c. Over all directions they range from 2.78 to 5.05.", "Debye temperature: 374 K, from a mean speed of 3.25 km/s, which is over the single crystal's directions and weights the slowest waves most.", "Cahill's model gives 0.82 W/(m K) at 300 K for the conductivity that its lattice would have as a glass, which is roughly the least that it could have.", "In SCAN it is a metal, whose electrons carry and scatter heat, so Slack's estimate is left out."]}, "run_times": {"this_calculation": ["The learned potential PET-OMat, finite-difference Hessian to precondition DFT's relaxation, 4 runs (8 atoms): 9 to 10 s each on 4 vCPUs (Intel Xeon), summing to 37 s.", "VASP, SCAN relaxation in a fixed cell for the elastic constants, 2 runs (8 atoms, 2,205 k-points, 3 steps): 9.2 to 9.3 min each on 16 vCPUs (Intel Xeon).", "VASP, SCAN relaxation in a fixed cell for the elastic constants, 2 runs (8 atoms, 2,205 k-points): 50 min (4 steps) and 65 min (9 steps) on 32 vCPUs.", "Together these used 66 vCPU-hours."]}}